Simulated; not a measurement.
{"formula": "ScCo6Ge4", "space_group": "P-6m2", "property": "surface energy and work function", "of": {"face": "(1 0 -1 1)", "terminations": ["Co, with 3 Ge at 0.72 Å beneath it as cut", "Sc, with Co at 0.25 Å and Ge at 0.38 Å beneath it as cut"]}, "method": {"name": "r²SCAN on a slab", "program": "dft", "known_error": "In our r²SCAN tests on four faces of Fe and Ni, work functions were 0.25 to 1.0 eV too low, and Fe's mean surface energy matched measurement; other magnets' are untested."}, "notes": ["The slab was started in the crystal's magnetic order, and no other was tried at the face.", "The surface stress is rough: in our test on one face of a metal, it went from 0.8 to 1.9 N/m with the mesh and the thickness.", "The moments are sizes, for each element's outermost atoms, however deep those lie. Each is within a sphere whose radius is about 0.4 of its atom's shortest bond, so a change in that bond at the face changes the value by that alone.", "The cut breaks 21.7 Co–Ge (2.35 to 2.43 Å), 17.4 Co–Co (2.54 to 2.78 Å), 6.5 Sc–Co (2.96 to 3.03 Å), 6.5 Sc–Ge (2.86 Å) and 2.2 Sc–Sc (3.65 Å) bonds per nm², for the two new faces together.", "The slab's two sides differ, so its energy and stress are their means, and any pair of numbers is in the order of the terminations.", "The slab is bare and stoichiometric. A learned potential (PET-OMat) chose its cut and starting positions, from which r²SCAN relaxed it, with its middle held. A reconstruction may have been missed, and no other thickness was tried.", "The remaining notes are on the crystal's structure and ground state.", "r²SCAN puts the magnetic metals Cr, Fe and Co too low in energy beside many of their compounds, so one that has been made can seem unstable, most of all where that element is among its competing phases.", "r²SCAN can give a metal moments that are too large, or that the real one lacks, and can choose the wrong order."], "caution": "Some of these results are doubtful; see the notes after them.", "values": {"mean_surface_energy_J_per_m2": 1.81, "work_function_eV": [4.51, 3.83], "mean_tensile_surface_stress_averaged_over_directions_N_per_m": 1.0, "outer_atoms_move_out_from_slab_middle_A": [{"Co": -0.32}, {"Sc": -0.29}], "moment_within_spheres_of_topmost_atoms_μB": [{"Co": 1.43}, {"Co": 1.87}], "their_moment_within_spheres_in_the_crystal_μB": [{"Co": 0.9}, {"Co": 0.94}]}, "structure": {"cell": {"a": 6.706, "c": 3.645}, "sites": [["Sc", "1a", 0, 0, 0], ["Co", "3j", 0.5375, 0.4625, 0], ["Co", "3k", 0.206, 0.794, 0.5], ["Ge", "1c", "1/3", "2/3", 0], ["Ge", "3k", 0.8106, 0.1894, 0.5]], "relaxed_in": "r²SCAN", "starting_structure": "a calculated one, made by putting other elements into a structure from the Materials Project or the Crystallography Open Database and relaxing it with the learned potential PET-OMat", "slab": {"atoms": 88, "thickness_A": 12.4, "surface_cell": {"a": 7.64, "b": 12.16, "gamma": 81.8}}}, "ground_state": {"method": "r²SCAN", "program": "dft", "energy_above_hull_meV_per_atom": 49, "magnetic_order": "antiferromagnetic"}, "notes_on_the_results": {"notes": ["Another cut of this face, which the learned potential puts about as low or lower, wasn't calculated to the end or failed a check.", "The remaining notes are on the crystal's structure and ground state.", "In its magnetic order, a distortion shifts atoms by up to 0.03 Å, which is averaged out in the structure that is given."]}, "run_times": {"this_property": ["The learned potential PET-OMat, first guess at the structure, which DFT may not use (22 atoms): 10 s on 4 vCPUs (Intel Xeon).", "The learned potential PET-OMat, screening and relaxations of candidate slabs, 3 runs (at most 96 atoms): from 39 s (1 face) to 2.9 min (6 faces) on 16 vCPUs, summing to 4.9 min.", "r²SCAN relaxation in a fixed cell, 5 runs (spin-polarised, cell with vacuum): from 2.9 min (44 atoms, 30 k-points, 6 steps) to 73 min (88 atoms, 15 k-points, 12 steps) on 16 vCPUs, summing to 1.8 h.", "r²SCAN single point, 9 runs (spin-polarised): from 74 s (22 atoms, 135 k-points, cell with vacuum) to 43 min (88 atoms, 40 k-points, cell with vacuum) on 16 vCPUs, summing to 90 min.", "Together these used 53 vCPU-hours.", "These runs were for 5 cuts of its faces together."]}}